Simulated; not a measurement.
{"formula": "Sc5HfN4", "space_group": "C2/m", "property": "surface energy and work function", "of": {"face": "(0 0 1)", "termination": "half a plane of Sc, with Sc at 1.15 Å and N at 1.58 Å beneath it as cut"}, "method": {"name": "r²SCAN on a slab", "program": "dft", "known_error": "In our r²SCAN tests, work functions were 0.2 eV too low on average and up to 0.7 (37 faces of 16 crystals), and five elements' mean surface energies within 21% of measurement; compounds' are untested."}, "notes": ["The surface stress is rough: in our test on one face of a metal, it went from 0.8 to 1.9 N/m with the mesh and the thickness.", "The cut leaves half of one plane on each side, and a face that ends in a whole plane can have very different values.", "The cut breaks 35.9 Sc–Sc (3.22 to 3.43 Å), 9.0 Sc–N (2.28 Å) and 4.5 Sc–Hf (3.23 Å) bonds per nm², for the two new faces together.", "The slab is bare and stoichiometric. A learned potential (PET-OMat) chose its cut and starting positions, from which r²SCAN relaxed it. A reconstruction may have been missed, and no other thickness was tried.", "The values leave out spin–orbit coupling."], "structure": {"cell": {"a": 13.891, "b": 3.205, "c": 6.457, "beta": 103.43}, "sites": [["Sc", "2a", 0, 0, 0], ["Sc", "4i", 0.3327, 0, 0.6508], ["Sc", "4i", 0.3369, 0, 0.1838], ["Hf", "2c", 0, 0, 0.5], ["N", "4i", 0.1667, 0, 0.5859], ["N", "4i", 0.4998, 0, 0.2518]], "relaxed_in": "r²SCAN", "starting_structure": "a calculated one from the Alexandria database", "slab": {"atoms": 40, "thickness_A": 12.6, "surface_cell": {"a": 3.2, "b": 13.89, "gamma": 90.0}}}, "values": {"surface_energy_J_per_m2": 1.8, "work_function_eV": 3.52, "tensile_surface_stress_averaged_over_directions_N_per_m": 0.9, "outer_atoms_move_out_from_slab_middle_A": {"Sc": -0.17}}, "ground_state": {"method": "r²SCAN", "program": "dft", "energy_above_hull_meV_per_atom": 55, "magnetic_order": "none"}, "notes_on_the_results": {"notes": ["Another cut of this face gives 1.78 J/m², as the mean of its two sides."]}, "run_times": {"this_property": ["The learned potential PET-OMat, first guess at the structure, which DFT may not use (10 atoms): 10 s on 4 vCPUs (AMD EPYC).", "The learned potential PET-OMat, screening and relaxations of candidate slabs, 3 runs (at most 112 atoms): from 40 s (1 face) to 3.8 min (17 faces) on 16 vCPUs, summing to 5.4 min.", "r²SCAN relaxation in a fixed cell (20 atoms, 72 k-points, cell with vacuum, 5 steps): 4 s on one H100 GPU.", "r²SCAN relaxation in a fixed cell, 3 runs (cell with vacuum, 6 steps): from 47 s (20 atoms, 72 k-points) to 2.3 min (60 atoms, 36 k-points) on 16 vCPUs, summing to 3.9 min.", "r²SCAN single point, 4 runs: from 81 s (20 atoms, 153 k-points, cell with vacuum) to 8.2 min (20 atoms, 748 k-points) on 4 vCPUs, summing to 13 min.", "r²SCAN single point, 3 runs (cell with vacuum): from 47 s (40 atoms, 68 k-points) to 1.7 min (60 atoms, 68 k-points) on 16 vCPUs (AMD EPYC), summing to 3.4 min.", "r²SCAN single point (10 atoms, 1,530 k-points): 97 s on 4 vCPUs (Intel Xeon 6975P-C).", "Together these used 4.4 vCPU-hours and 4 s of an H100.", "These runs were for 4 cuts of its faces together."]}}